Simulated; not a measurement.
{"formula": "ScPdPt2", "space_group": "P4/mmm", "property": "optical response and colour of a metal", "method": {"name": "r²SCAN", "program": "dft", "known_error": "In our tests on 21 metals, its reflectance near 633 nm missed the measured one by 4 percentage points in the median, but by 19 to 28 in copper, TiN and AuAl₂, and in an earlier test by 38 in VN."}, "notes": ["The spectrum is that of independent particles, without local fields or spin–orbit coupling. The free electrons' damping isn't calculated, but taken as 0.1 eV. The transitions between bands are smeared by 0.1 eV, and their lifetimes, which would smooth peaks and dips, are left out.", "A reflectance is a flat surface's at normal incidence, and the colour is that of its mirror reflection in daylight. They and ε are means over polarisations. The film is free-standing and has that mean ε, and the sunlight is AM1.5G. The sphere is far smaller than the wavelength, and a value for a range is a mean over photon energy.", "The lowest plasmon is taken as the first energy at which ε₁ rises through zero with an ε₂ under 2, or under 5 if that zero is sharp. The strongest peak of energy loss can lie far higher. Over 8 eV ε₁ often grazes zero, so the plasmon can be many eV wide, and another zero could have counted. Its energy hasn't been tested against measurement."], "structure": {"cell": {"a": 3.967, "c": 3.996}, "sites": [["Sc", "1a", 0, 0, 0], ["Pd", "1c", 0.5, 0.5, 0], ["Pt", "2e", 0, 0.5, 0.5]], "relaxed_in": "r²SCAN", "starting_structure": "a calculated one from the Alexandria database"}, "values": {"unscreened_plasma_energy_of_free_electrons_eV": 4.81, "least_unscreened_plasma_energy_over_polarisations_eV": 4.45, "polarisation_of_plasmon_and_onset": "across c", "lowest_plasmon_eV": 11.2, "interband_onset_eV": null, "reflectance_percent": {"450 nm": 62, "550 nm": 64, "633 nm": 56, "650 nm": 55}, "permittivity_at_633_nm": {"ε1": 24, "ε2": 30}, "interband_ε2": {"0.5 eV": 19, "0.75 eV": 20, "1 eV": 22, "1.25 eV": 17, "1.5 eV": 17, "2 eV": 33, "3 eV": 23, "5 eV": 7.9}, "colour_CIELAB": {"L*": 83, "a*": -3, "b*": 0, "C*": 3}, "sunlight_absorbed_by_an_opaque_piece_percent": 42, "daylight_through_a_10_nm_film_percent": 10, "width_of_hyperbolic_range_eV": 0.0, "absorption_of_a_small_sphere_in_water_um2_per_um3": {"400 to 700 nm": 8.2, "700 to 1350 nm": 4.7}, "mean_interband_ε2_from_800_to_2500_nm": 19}, "ground_state": {"method": "r²SCAN", "program": "dft", "energy_above_hull_meV_per_atom": 0, "magnetic_order": "none"}, "notes_on_the_results": {"notes": ["The free electrons' plasma energy is 4.81 eV (5.0 across c and 4.4 along c). The plasmon is given for light polarised across c, where the crystal conducts best. That polarisation's ε₁ first rises through zero at 1.19 eV, but with an ε₂ of 20 that is too damped to count as a plasmon. The lowest zero that is sharp, or has little loss, is the plasmon at 11.20 eV.", "Up to 8 eV, the mean ε₂ of the transitions between bands has local peaks of 45 at 2.2 eV and 17 at 4.2 eV. For light polarised across c, the ε₂ of the transitions between bands is already over 1 at 0.3 eV, the lowest energy that is looked at, so no onset is given. A clear window, in which it stays under 1 just above the plasmon, is looked for only where the plasmon lies under 5 eV.", "At 633 nm, depending on the polarisation, it reflects 55% across c and 58% along c, a contrast of 3 points.", "Between 0.5 and 5 eV, a small sphere of it in water absorbs with its most prominent peak at 3.64 eV, where its cross-section for each volume is 36 μm² per μm³ and ε is −3.4 + 10i for the polarisation that absorbs most. By 5 eV that cross-section has risen further, to 64. The sphere's plasmon needs ε₁ near −3.5 and a small ε₂.", "From 2.26 eV to 2.78 eV, ε₁ is negative for one polarisation and positive for another, and that is the widest of several such stretches. But to count as hyperbolic it has to be larger in size than ε₂ in both, and no such range is 0.05 eV wide. Within that stretch it comes nearest at 2.60 eV, where ε is 3.1 + 27i across c and −17 + 26i along c."]}, "run_times": {"this_property": ["r²SCAN single point with independent-particle optics (4 atoms, 896 k-points, 40 empty bands, k·p interpolation between the k-points): 4.7 min on 4 vCPUs (AMD EPYC)."]}}